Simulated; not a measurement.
{"material": "P-3m1 PtSe₂(0001) on P4/mmm MnPd(110)", "family": "joints between two conductors", "design": {"substrate": "MnPd", "film": "PtSe2", "fit": 1}, "method": "One abrupt interface between two stoichiometric slabs in vacuum, at 0 K, with the film strained to the substrate. Indices are on the axes of each space group's standard setting. Each crystal was relaxed beforehand in r²SCAN+rVV10 in VASP. The learned potential PET-MAD ranked its faces and endings, and with D3 chose the arrangement, and but for magnetic metals and some other magnets set the film's thinning and inner displacements and each slab's far face, which DFT holds as they are. r²SCAN+rVV10 in our DFT code (PAW, 480 eV, dipole correction) relaxed up to 6 Å on each side of the interface, and the same atoms of each slab alone, for up to three pairs of endings. The values are those of the pair with the highest work of separation less the cost of its two cuts, which is the potential's less what the bare slabs gain in DFT.", "check_against_measurements": {"summary": "The works were compared with published values for 30 pairs. The 6 pairs of solid elements, whose values rest on estimated surface energies, were 0.27 J/m² off (root mean square), but the 24 of a metal on a carbide, nitride or boride, mostly measured as liquid drops and then raised by 28% (the median by which the solid metals' calculated surface energies exceed their liquids' measured surface tensions), were 1.3 J/m² too high on average, and their differences hardly beat predicting none (1.15 against 1.26 J/m²). The work functions of 41 faces, nearly all of elements, were 0.31 eV off, and 0.11 eV too low on average. Works between other compounds, and the distance, are unchecked. About a fifth of the library was added after this comparison: most of its magnets, ordered alloys and semimetals, every crystal of over 24 atoms, and those with Pr, Nd or a noble gas.", "properties": {"work of separation": {"bar": "missed, with an error in a change of 1.18 J/m², against a bar of 0.45 and 1.44 for predicting no change", "least_change_taken_as_resolved": "1.45 J/m²"}, "contact potential": {"bar": "missed, with an error in a change of 0.41 eV, against a bar of 0.30 and 0.82 for predicting no change", "least_change_taken_as_resolved": "0.45 eV"}}}, "warnings": ["r²SCAN often makes a magnetic metal's moments too large, as it may MnPd's.", "Nothing tests how far the two crystals would react in time, or whether this interface could be grown. Other faces, endings or oxygen contents can give very different values."], "caution": "Some of these results are doubtful; see the notes after them.", "substrate": {"formula": "MnPd", "space_group": "P4/mmm", "lattice_lengths_A": [2.842, 2.842, 3.6], "face": "(110)", "cells_in_the_ending": 1, "outer_planes_before_relaxing": "MnPd, MnPd at 2.0 Å", "on_the_relaxed_bare_face": "each element's outermost atom lies at a depth of 0.0 Å for Mn and 0.1 Å for Pd", "bare_work_function_eV": 4.21}, "film": {"formula": "PtSe2", "space_group": "P-3m1", "lattice_lengths_A": [3.73, 3.73, 5.346], "face": "(0001)", "cells_in_the_ending": 1, "outer_planes_before_relaxing": "Se, Pt at 1.3 Å, Se at 2.6 Å", "on_the_relaxed_bare_face": "each element's outermost atom lies at a depth of 0.0 Å for Se and 1.3 Å for Pt", "note": "The lattice lengths are the unstrained crystal's, and the bare levels the strained film's.", "bare_work_function_eV": 4.94}, "fit": "6 cells of PtSe₂(0001) on 5 of MnPd(110), with [11-20] along [001], in 72.3 Å² and 114 atoms; the film is strained by +3.7% and −3.5% in the plane and +0.3% along its normal", "values": {"work_of_separation_J_per_m2": 1.39, "shortest_distance_across_A": 2.47, "contact_potential_eV": 0.74}, "standard_errors": {"contact_potential_eV": 0.12}, "definitions": {"work_of_separation_J_per_m2": "The energy to part the interface into two relaxed slabs, with the film still strained.", "shortest_distance_across_A": "The shortest distance between an atom of the substrate and one of the film.", "contact_potential_eV": "The film's work function less the substrate's, on the bare faces that join.", "standard_errors": "Rough allowances for tied endings, a field in a slab, charge in r²SCAN's bands or a semimetal's gap on the k-mesh. They aren't statistical, and leave out the method's own error."}, "search": ["the learned potential PET-MAD, with D3's dispersion, relaxed 32 placings, and has a work of separation of 2.05 J/m² for this one", "MnPd ends, before relaxing and in one cell of its face, in MnPd, MnPd at 2.0 Å", "PtSe₂ ends, before relaxing and in one cell of its face, in Se, Pt at 1.3 Å, Se at 2.6 Å", "MnPd's (110) is (100) on the fcc-like axes that are often used for it", "the potential has no spin, and was given V in place of Mn", "in the search, magnetic MnPd kept its bulk's structure throughout"], "other_endings": [], "bonding": "shortest distance across 2.47 Å (Se–Pd, the film's atom first); contacts within 1.17 times their covalent radii and 0.7 Å of both atoms' shortest: Se–Pd 6.9 per nm² at 2.47–2.90 Å, Se–Mn 8.3 per nm² at 2.52–2.74 Å", "magnetism": ["bulk MnPd is antiferromagnetic, with 4.1 µB on Mn, which came lowest from 6 collinear starts in VASP's r²SCAN before it was relaxed, by 89 meV for each magnetic atom; longer and non-collinear orders weren't tried, and the real crystal's may differ", "in our DFT code's spheres, which differ from VASP's, its magnetic atoms nearest the interface have 4.1 to 4.2 µB on Mn, against 4.3 µB on Mn at the bare face; inside the slab they have 4.1 µB on Mn", "MnPd's cells are counted as magnetic ones, and its slab's moments needn't cancel", "with spins started as in the bulk, the joined cell has −1.3 µB, and its parts 0.0"], "moments_of_the_structures_atoms_bohr_magnetons": [-0.07, -4.31, 4.11, -0.02, -0.0, -4.1, 4.08, -0.01, 0.02, -4.06, 4.07, 0.04, -0.07, -4.31, 4.11, -0.02, -0.01, -4.1, 4.1, 0.01, -0.01, -4.09, 4.08, 0.04, -0.07, -4.31, 4.11, -0.02, -0.0, -4.1, 4.1, -0.0, 0.01, -4.06, 4.16, 0.08, -0.07, -4.31, 4.11, -0.02, -0.0, -4.09, 4.08, -0.0, 0.01, -4.06, 4.23, 0.06, -0.07, -4.31, 4.11, -0.02, -0.0, -4.09, 4.08, -0.01, -0.0, -4.06, 4.24, 0.05, 0.0, -0.0, 0.0, -0.0, -0.0, 0.0, 0.02, 0.01, 0.0, -0.0, -0.0, 0.0, -0.01, -0.0, -0.0, -0.01, 0.0, -0.0, -0.0, -0.0, 0.0, -0.0, -0.02, 0.0, -0.03, -0.1, 0.01, -0.0, -0.0, -0.0, -0.0, -0.01, 0.0, -0.04, -0.03, -0.01, -0.0, -0.0, 0.0, -0.0, -0.0, 0.0, 0.01, -0.07, -0.02, -0.0, -0.0, -0.0, -0.0, 0.0, 0.0, 0.03, 0.01, -0.02], "structure": {"cell_A": [[3.6, 0.0, 0.0], [0.0, 20.093, 0.0], [0.0, 0.0, 38.4]], "symbols": "Pd Mn Mn Pd Pd Mn Mn Pd Pd Mn Mn Pd Pd Mn Mn Pd Pd Mn Mn Pd Pd Mn Mn Pd Pd Mn Mn Pd Pd Mn Mn Pd Pd Mn Mn Pd Pd Mn Mn Pd Pd Mn Mn Pd Pd Mn Mn Pd Pd Mn Mn Pd Pd Mn Mn Pd Pd Mn Mn Pd Se Pt Se Se Pt Se Se Pt Se Se Pt Se Se Pt Se Se Pt Se Se Pt Se Se Pt Se Se Pt Se Se Pt Se Se Pt Se Se Pt Se Se Pt Se Se Pt Se Se Pt Se Se Pt Se Se Pt Se Se Pt Se", "substrate_atoms": 60, "positions_from_the_learned_potential_A": [[1.8, 0.0, 6.52], [0.0, 2.01, 6.52], [0.0, 0.0, 8.53], [1.8, 2.01, 8.53], [1.8, 0.0, 10.54], [0.0, 2.01, 10.54], [0.0, 0.0, 12.55], [1.8, 2.01, 12.55], [1.8, 0.0, 14.56], [0.0, 2.01, 14.56], [0.0, 0.0, 16.57], [1.8, 2.01, 16.57], [1.8, 4.02, 6.52], [0.0, 6.03, 6.52], [0.0, 4.02, 8.53], [1.8, 6.03, 8.53], [1.8, 4.02, 10.54], [0.0, 6.03, 10.54], [0.0, 4.02, 12.55], [1.8, 6.03, 12.55], [1.8, 4.02, 14.56], [0.0, 6.03, 14.56], [0.0, 4.02, 16.57], [1.8, 6.03, 16.57], [1.8, 8.04, 6.52], [0.0, 10.05, 6.52], [0.0, 8.04, 8.53], [1.8, 10.05, 8.53], [1.8, 8.04, 10.54], [0.0, 10.05, 10.54], [0.0, 8.04, 12.55], [1.8, 10.05, 12.55], [1.8, 8.04, 14.56], [0.0, 10.05, 14.56], [0.0, 8.04, 16.57], [1.8, 10.05, 16.57], [1.8, 12.06, 6.52], [0.0, 14.07, 6.52], [0.0, 12.06, 8.53], [1.8, 14.07, 8.53], [1.8, 12.06, 10.54], [0.0, 14.07, 10.54], [0.0, 12.06, 12.55], [1.8, 14.07, 12.55], [1.8, 12.06, 14.56], [0.0, 14.07, 14.56], [0.0, 12.06, 16.57], [1.8, 14.07, 16.57], [1.8, 16.07, 6.52], [0.0, 18.08, 6.52], [0.0, 16.07, 8.53], [1.8, 18.08, 8.53], [1.8, 16.07, 10.54], [0.0, 18.08, 10.54], [0.0, 16.07, 12.55], [1.8, 18.08, 12.55], [1.8, 16.07, 14.56], [0.0, 18.08, 14.56], [0.0, 16.07, 16.57], [1.8, 18.08, 16.57], [0.46, 17.42, 31.88], [2.26, 18.58, 30.57], [2.26, 16.39, 29.28], [0.46, 17.67, 26.59], [2.26, 18.82, 25.29], [2.26, 16.63, 23.98], [0.55, 17.79, 21.35], [2.38, 19.01, 20.11], [2.28, 16.8, 18.62], [2.26, 14.07, 31.88], [0.46, 15.23, 30.57], [0.46, 13.05, 29.28], [2.26, 14.32, 26.59], [0.46, 15.48, 25.29], [0.46, 13.28, 23.98], [2.32, 14.54, 21.36], [0.5, 15.62, 19.99], [0.48, 13.33, 18.68], [0.46, 10.72, 31.88], [2.26, 11.88, 30.57], [2.26, 9.7, 29.28], [0.46, 10.97, 26.59], [2.26, 12.13, 25.29], [2.26, 9.93, 23.98], [0.43, 11.22, 21.57], [2.25, 12.33, 20.2], [2.2, 10.16, 18.96], [2.26, 7.37, 31.88], [0.46, 8.53, 30.57], [0.46, 6.35, 29.28], [2.26, 7.62, 26.59], [0.46, 8.78, 25.29], [0.46, 6.58, 23.98], [2.2, 7.85, 21.54], [0.4, 9.02, 20.28], [0.27, 7.0, 18.76], [0.46, 4.02, 31.88], [2.26, 5.18, 30.57], [2.26, 3.0, 29.28], [0.46, 4.27, 26.59], [2.26, 5.43, 25.29], [2.26, 3.23, 23.98], [0.3, 4.51, 21.26], [2.09, 5.74, 20.03], [1.76, 3.78, 18.35], [2.26, 0.67, 31.88], [0.46, 1.84, 30.57], [0.46, 19.74, 29.28], [2.26, 0.92, 26.59], [0.46, 2.08, 25.29], [0.46, 19.98, 23.98], [2.44, 1.12, 21.43], [0.54, 2.31, 20.13], [0.58, 0.15, 18.86]], "relaxed_positions_A": [[1.8, 0.0, 6.52], [0.0, 2.01, 6.52], [0.0, 0.0, 8.53], [1.8, 2.01, 8.53], [1.8, 0.0, 10.54], [0.0, 2.01, 10.54], [0.01, -0.01, 12.54], [1.8, 2.01, 12.54], [1.81, -0.03, 14.53], [0.01, 1.99, 14.56], [0.02, -0.05, 16.56], [1.83, 1.91, 16.48], [1.8, 4.02, 6.52], [0.0, 6.03, 6.52], [0.0, 4.02, 8.53], [1.8, 6.03, 8.53], [1.8, 4.02, 10.54], [0.0, 6.03, 10.54], [0.0, 4.02, 12.57], [1.8, 6.02, 12.56], [1.81, 4.01, 14.58], [-0.01, 6.02, 14.62], [0.02, 3.94, 16.67], [1.78, 6.03, 16.58], [1.8, 8.04, 6.52], [0.0, 10.05, 6.52], [0.0, 8.04, 8.53], [1.8, 10.05, 8.53], [1.8, 8.04, 10.54], [0.0, 10.05, 10.54], [0.0, 8.03, 12.56], [1.81, 10.04, 12.54], [1.8, 8.03, 14.57], [0.02, 10.04, 14.57], [0.0, 8.06, 16.6], [1.83, 10.06, 16.54], [1.8, 12.06, 6.52], [0.0, 14.07, 6.52], [0.0, 12.06, 8.53], [1.8, 14.07, 8.53], [1.8, 12.06, 10.54], [0.0, 14.07, 10.54], [0.0, 12.05, 12.55], [1.8, 14.06, 12.53], [1.81, 12.05, 14.54], [-0.0, 14.06, 14.56], [0.0, 12.06, 16.6], [1.8, 14.06, 16.51], [1.8, 16.07, 6.52], [0.0, 18.08, 6.52], [0.0, 16.07, 8.53], [1.8, 18.08, 8.53], [1.8, 16.07, 10.54], [0.0, 18.08, 10.54], [-0.0, 16.06, 12.55], [1.8, 18.07, 12.53], [1.8, 16.05, 14.55], [0.01, 18.05, 14.55], [0.0, 16.05, 16.67], [1.8, 18.06, 16.49], [0.42, 17.48, 32.0], [2.22, 18.65, 30.69], [2.22, 16.46, 29.4], [0.42, 17.74, 26.71], [2.22, 18.89, 25.4], [2.22, 16.7, 24.1], [0.45, 17.91, 21.54], [2.27, 19.13, 20.32], [2.21, 17.03, 18.81], [2.22, 14.14, 32.0], [0.42, 15.3, 30.69], [0.42, 13.11, 29.4], [2.22, 14.39, 26.71], [0.42, 15.54, 25.4], [0.42, 13.35, 24.1], [2.25, 14.64, 21.44], [0.44, 15.79, 20.14], [0.49, 13.56, 18.76], [0.42, 10.79, 32.0], [2.22, 11.95, 30.69], [2.22, 9.76, 29.4], [0.42, 11.04, 26.71], [2.22, 12.19, 25.4], [2.22, 10.0, 24.1], [0.41, 11.31, 21.57], [2.22, 12.44, 20.23], [2.18, 10.24, 18.98], [2.22, 7.44, 32.0], [0.42, 8.6, 30.69], [0.42, 6.42, 29.4], [2.22, 7.69, 26.71], [0.42, 8.85, 25.4], [0.42, 6.65, 24.1], [2.19, 7.93, 21.6], [0.39, 9.1, 20.31], [0.34, 6.96, 18.92], [0.42, 4.09, 32.0], [2.22, 5.25, 30.69], [2.22, 3.07, 29.4], [0.42, 4.34, 26.71], [2.22, 5.5, 25.4], [2.22, 3.3, 24.1], [0.33, 4.57, 21.44], [2.14, 5.75, 20.19], [1.81, 3.63, 18.51], [2.22, 0.74, 32.0], [0.42, 1.9, 30.69], [0.42, 19.81, 29.4], [2.22, 0.99, 26.71], [0.42, 2.15, 25.4], [0.42, 20.05, 24.1], [2.33, 1.23, 21.63], [0.45, 2.36, 20.34], [0.47, 0.22, 19.03]], "largest_force_eV_per_A": 0.059}, "notes_on_the_results": {"warnings": ["PtSe₂ has few states at its Fermi level, which its faces, strain or doping can therefore move, and it's calculated without spin–orbit coupling. On this k-mesh its slab shows a gap of 0.24 eV, within which that level is unsure, and the standard errors allow half of it.", "The calculated cell of PtSe₂ differs in shape from its measured one by over 5%, so the fit and the strains may not be the real crystal's."]}, "run_times": ["structure search with the learned potential PET-MAD and D3 (114 atoms): 111 s on 16 vCPUs (Intel Xeon).", "r²SCAN+rVV10 relaxation of a slab in our DFT code, 3 runs (54 to 114 atoms): 60 to 2,563 s each on 16 vCPUs (AMD EPYC).", "r²SCAN+rVV10 single point of a slab in our DFT code (114 atoms): 353 s on 60 vCPUs (AMD EPYC).", "r²SCAN+rVV10 single point of a slab in our DFT code, 2 runs (54 to 60 atoms): 83 to 114 s each on 16 vCPUs (AMD EPYC)."]}